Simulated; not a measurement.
{"formula": "Zr2Mo2C3", "space_group": "C2/m", "property": "electric field gradients and quadrupole couplings", "method": {"name": "r²SCAN", "program": "dft", "known_error": "In our tests on 74 crystals, 83 quadrupole couplings of various elements lay typically 10% from the measured ones, and within 25% four times in five, though small ones can be far off."}, "notes": ["The gradients are for atoms at rest. Vzz is the tensor's principal value of largest size. A coupling is the size of eQVzz/h, for the isotope's tabulated quadrupole moment Q (Stone, IAEA, INDC(NDS)-0833, 2021). A site's number counts its element's sites in the structure's order."], "caution": "Some of these results are doubtful; see the notes after them.", "values": {"sites": {"Zr": {"Vzz_1e21_V_per_m2": 3.68, "asymmetry": 0.46, "isotope": "91Zr", "quadrupole_coupling_size_MHz": 15.7, "highest_NQR_line_MHz": 4.52}, "Mo": {"Vzz_1e21_V_per_m2": -13.7, "asymmetry": 0.1, "Vzz_axis": "towards a neighbouring C", "isotope": "95Mo", "quadrupole_coupling_size_MHz": 7.3, "highest_NQR_line_MHz": 2.18}, "C1": {"Vzz_1e21_V_per_m2": -1.54, "asymmetry": 0.31}, "C2": {"Vzz_1e21_V_per_m2": -0.54, "asymmetry": 0.69}}}, "structure": {"cell": {"a": 11.017, "b": 3.204, "c": 5.488, "beta": 108.15}, "sites": [["Zr", "4i", 0.385, 0, 0.1559], ["Mo", "4i", 0.1489, 0, 0.3413], ["C", "2a", 0, 0, 0], ["C", "4i", 0.2472, 0, 0.748]], "relaxed_in": "r²SCAN", "starting_structure": "a calculated one from the Open Quantum Materials Database"}, "ground_state": {"method": "r²SCAN", "program": "dft", "energy_above_hull_meV_per_atom": 6, "magnetic_order": "none"}, "notes_on_the_results": {"notes": ["By Löwdin's projections, Mo's d orbitals hold 5.05 electrons, and dxy + dx²−y² − (dxz + dyz)/2 − dz² is +0.04, with z along the axis of Vzz. These counts move charge from anions to cations, so they compare only between sites with like neighbours, and to about 0.03 electron. A positive imbalance makes Vzz more positive, but uneven p orbitals, which aren't counted, often outweigh it.", "At Zr, C1 and C2, a coarser mesh of k-points may change the gradient by up to a quarter, or by 0.04 × 10²¹ V/m² where it is small."]}, "run_times": {"this_property": ["r²SCAN single point with electric field gradients, 2 runs (7 atoms): 12 s (2,000 k-points) and 18 s (4,500 k-points) on 16 vCPUs (AMD EPYC).", "r²SCAN single point (7 atoms, 972 k-points): 27 s on 4 vCPUs (AMD EPYC).", "Together these used 9.8 vCPU-minutes."]}}